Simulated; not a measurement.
{"formula": "Cu3MnGa2Se6", "space_group": "Fdd2", "property": "Bader charges", "method": {"name": "r²SCAN, with Bader's analysis of the density", "program": "our DFT code", "known_error": "In our tests on over 100 crystals, our DFT code's and VASP's mean charges of an element differed by 0.01 e in the median, and by about 0.3 e at most, in perchlorates, where our DFT code's match a calculation with all the electrons."}, "notes": ["Sites are numbered by element in the order of the structure's list, and are given only where an element's atoms differ by 0.05 e or more.", "A Bader charge is not an oxidation state: in a salt it's usually smaller, and in an alloy it also counts how the atoms share the space.", "Our own script averages the atoms' charges, and gives any maximum of the density on a bond between two like atoms of a non-metal or metalloid to those atoms.", "Electrons between the atoms, as in an electride, count as an atom's unless the density has a maximum there.", "The remaining notes are on the crystal's structure and ground state.", "Without a U, r²SCAN can turn an insulating sulfide or selenide with moments into a metal, as r²SCAN did GaV₄S₈ in our tests, though most such metals had no gap in HSE06 either.", "r²SCAN can give a metal moments that are too large, or that the real one lacks, and can choose the wrong order."], "values": {"mean_charges_e": {"Cu": 0.46, "Mn": 1.11, "Ga": 1.06, "Se": -0.77}, "charges_of_unlike_sites_e": {"Se1": -0.73, "Se2": -0.78, "Se3": -0.79}, "mean_basin_volumes_Å3": {"Cu": 15.0, "Mn": 14.7, "Ga": 14.8, "Se": 29.1}}, "structure": {"cell": {"a": 7.912, "b": 23.808, "c": 11.204}, "sites": [["Cu", "8a", 0, 0, 0], ["Cu", "16b", 0.0024, 0.168, 0.4978], ["Mn", "8a", 0, 0, 0.4983], ["Ga", "16b", 0.0054, 0.3343, 0.4984], ["Se", "16b", 0.0008, 0.0821, 0.8719], ["Se", "16b", 0.0037, 0.4136, 0.8732], ["Se", "16b", 0.0064, 0.2506, 0.3766]], "relaxed_in": "r²SCAN", "starting_structure": "a calculated one from the Materials Project"}, "ground_state": {"method": "r²SCAN", "program": "our DFT code", "energy_above_hull_meV_per_atom": 5, "magnetic_order": "ferromagnetic"}, "notes_on_the_results": {"notes": ["The remaining notes are on the crystal's structure and ground state.", "The ground state's Fermi level lies about 0.6 eV below a gap of about 0.6 eV, with 2 holes between them for every 24 atoms."]}, "run_times": {"this_property": ["Our DFT code, r²SCAN single point with Bader charges (24 atoms, 189 k-points, spin-polarised): 7.0 min on 16 vCPUs (Intel Xeon)."]}}